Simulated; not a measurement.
{"formula": "Y4CS3", "space_group": "Cmmm", "property": "relaxed structure and formation energy", "method": {"name": "r²SCAN", "program": "dft", "known_error": "On compounds other than oxides and halides in our tests, it missed measured formation enthalpies by 0.06 eV per atom and volumes by 1.6% on average. Its competing phases and elements may have used one too. Put on one zero, their energies agreed within 0.13 meV per atom in nine of ten, but about one magnetic run in fifty ended in another state."}, "notes": ["A learned potential took the relaxation's first steps, and DFT finished it. No distortion of lower symmetry was looked for, except any that an order of spins or orbitals brings, so the crystal may be unstable against one.", "The hull is built from a list of measured and predicted phases of these elements, in the same method. Most of those were relaxed by a learned potential and then loosely by DFT, which in a few left the potential's cell as it was.", "In our tests the cohesive energies of 22 transition metals missed by 0.4 eV per atom on average, and a compound carries its elements' errors in proportion.", "The states at the Fermi level are averaged over about 0.1 eV.", "A label such as Y1 counts that element's sites, in the structure's order.", "The formation energy is relative to hcp Y (ferromagnetic in r²SCAN, unlike the real metal; the moments lower that metal by about 40 meV per Y atom), graphite and orthorhombic S₈.", "Our list of phases has no other structure of this formula, so none was compared."], "structure": {"cell": {"a": 7.781, "b": 10.892, "c": 3.804}, "sites": [["Y", "4g", 0.2807, 0, 0], ["Y", "4j", 0, 0.2691, 0.5], ["C", "2c", 0.5, 0, 0.5], ["S", "2d", 0, 0, 0.5], ["S", "4e", 0.25, 0.25, 0]], "relaxed_in": "r²SCAN", "before_relaxation": {"source": "a calculated one from the Alexandria database", "space_group": "Cmmm", "cell": {"a": 7.808, "b": 10.922, "c": 3.808}, "sites": [["Y", "4g", 0.2807, 0, 0], ["Y", "4j", 0, 0.2692, 0.5], ["C", "2c", 0.5, 0, 0.5], ["S", "2d", 0, 0, 0.5], ["S", "4e", 0.25, 0.25, 0]]}}, "values": {"formation_energy_eV_per_atom": -1.94, "energy_above_hull_meV_per_atom": 5, "cohesive_energy_eV_per_atom": 6.06, "band_gap_eV": 0.0, "states_at_fermi_level_per_eV_per_atom": 0.26, "unenhanced_sommerfeld_coefficient_mJ_per_K2_per_mol_of_atoms": 0.62, "density_g_per_cm3": 4.78, "volume_Å3_per_atom": 20.15, "magnetic_order": "none", "dimensions_of_bonding": 3, "is_polar": false, "nearest_neighbours_Å": {"Y–C": 2.52, "Y–S": 2.73}, "neighbours": {"Y1": "2 C at 2.56 Å, 4 S (2 at 2.73 and 2 at 2.90 Å) and 5 Y (1 at 3.41 and 4 at 3.59 Å) [YC₂S₄ octahedron, angles 82 to 96°]", "Y2": "1 C at 2.52 Å, 5 S (4 at 2.73 and 1 at 2.93 Å) and 4 Y at 3.59 Å [YCS₅ octahedron, angles 86 to 94°]", "C": "6 Y (2 at 2.52 and 4 at 2.56 Å)", "S1": "6 Y (4 at 2.90 and 2 at 2.93 Å)", "S2": "6 Y at 2.73 Å"}, "lowest_mixture_of_other_formulas": [{"formula": "Y6CS5", "space_group": "C2/m", "share_of_atoms": 0.5, "formation_energy_eV_per_atom": -2.061, "structure_is_from": "Alexandria"}, {"formula": "Y3CS2", "space_group": "C2/m", "share_of_atoms": 0.5, "formation_energy_eV_per_atom": -1.829, "structure_is_by_analogy": true}], "energy_above_that_mixture_meV_per_atom": 5}, "notes_on_the_results": {"notes": ["Through its 2 C and 4 S, Y1 shares edges with 12 Y, and corners with 6 Y (Y–C/S–Y 180°). Through its 1 C and 5 S, Y2 shares edges with 12 Y, and corners with 6 Y (Y–C/S–Y 180°).", "The relaxed crystal is itself among the listed phases, one from Alexandria.", "No lower state came from starting with parallel spins."]}, "run_times": {"relaxation_and_ground_state": ["The learned potential PET-MAD, first guess at the structure, which DFT may not use (8 atoms): 13 s on 4 vCPUs (AMD EPYC).", "r²SCAN single point, 5 runs (8 atoms): from 8 s (224 k-points, light settings) to 14 s (600 k-points) on 4 vCPUs (AMD EPYC), summing to 59 s.", "r²SCAN relaxation (8 atoms, 240 k-points, 5 steps): 9 s on 16 vCPUs (AMD EPYC).", "r²SCAN single point with band energies (8 atoms, 250 k-points, bands at 246 k-points): 7 s on 16 vCPUs (AMD EPYC).", "Together these used 9.1 vCPU-minutes."]}}